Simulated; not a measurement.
{"formula": "K2CeReO6", "space_group": "P4mm", "property": "band gap", "method": {"name": "HSE06, without phonons or spin–orbit coupling", "program": "dft", "known_error": "We have no test on such magnets, and in our tests on 44 magnetic insulators of 3d metals HSE06 missed the measured gap by 0.7 eV on average."}, "notes": ["Whether the gap is direct is judged in the zone of the magnetic cell, which is twice as large as the crystal's primitive cell and folds its bands.", "HSE06 with spin–orbit coupling isn't set up here for magnets.", "Spin–orbit coupling, which is left out, may change this gap.", "An atomic sphere holds only a third to three quarters of a 4d or 5d ion's spin.", "The remaining notes are on the crystal's structure and ground state.", "The ground state's two gaps alone don't show whether spin–orbit coupling has inverted the bands.", "r²SCAN+U can choose the wrong magnetic order, or give one to a crystal that really has none."], "caution": "Some of these results are doubtful; see the notes after them.", "values": {"band_gap_eV": 1.32, "gap_type": "direct", "least_direct_gap_eV": 1.32, "band_gap_with_spin_orbit_eV": null, "sizes_of_the_largest_moments_within_atomic_spheres_μB": {"Re": 0.31}}, "structure": {"cell": {"a": 5.864, "c": 4.397}, "sites": [["K", "2c", 0.5, 0, 0], ["Ce", "1a", 0, 0, 0.4685], ["Re", "1b", 0.5, 0.5, 0.5487], ["O", "1a", 0, 0, 0.9655], ["O", "1b", 0.5, 0.5, 0.9419], ["O", "4d", 0.2795, 0.2795, 0.4557]], "relaxed_in": "r²SCAN+U (U = 1 eV on Ce)", "starting_structure": "a calculated one from the Alexandria database"}, "ground_state": {"method": "r²SCAN+U", "program": "dft", "energy_above_hull_meV_per_atom": 67, "band_gap_eV": 0.11, "band_gap_with_spin_orbit_eV": 0.14, "magnetic_order": "antiferromagnetic"}, "notes_on_the_results": {"notes": ["HSE06 can hold up moments and open a false gap in a compound of a 4d or 5d metal that is really a metal, as many ruthenates and molybdates are."]}, "run_times": {"this_property": ["HSE06 single point with band energies, 2 runs (20 atoms, 45 k-points, bands at 7 k-points, spin-polarised): 7.6 to 9.1 min each on 16 vCPUs (Intel Xeon)."]}}